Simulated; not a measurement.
{"formula": "Pd2Au3", "space_group": "Cmcm", "property": "Bader charges", "method": {"name": "r²SCAN, with Bader's analysis of the density", "program": "our DFT code", "known_error": "In our tests on over 100 crystals, our DFT code's and VASP's mean charges of an element differed by 0.01 e in the median, and by about 0.3 e at most, in perchlorates, where our DFT code's match a calculation with all the electrons."}, "notes": ["Sites are numbered by element in the order of the structure's list, and are given only where an element's atoms differ by 0.05 e or more.", "A Bader charge is not an oxidation state: in a salt it's usually smaller, and in an alloy it also counts how the atoms share the space.", "Our own script averages the atoms' charges, and gives any maximum of the density on a bond between two like atoms of a non-metal or metalloid to those atoms.", "Electrons between the atoms, as in an electride, count as an atom's unless the density has a maximum there.", "The values leave out spin–orbit coupling."], "structure": {"cell": {"a": 14.238, "b": 4.873, "c": 4.753}, "sites": [["Pd", "8g", 0.0997, 0.1763, 0.25], ["Au", "4c", 0, 0.6796, 0.25], ["Au", "8g", 0.1984, 0.6794, 0.25]], "relaxed_in": "r²SCAN", "starting_structure": "a calculated one, made by putting other elements into a structure from the Materials Project or the Crystallography Open Database and relaxing it with the learned potential PET-OMat"}, "values": {"mean_charges_e": {"Pd": 0.09, "Au": -0.06}, "charges_of_unlike_sites_e": {"Au1": -0.1, "Au2": -0.04}, "mean_basin_volumes_Å3": {"Pd": 15.2, "Au": 17.3}}, "ground_state": {"method": "r²SCAN", "program": "our DFT code", "energy_above_hull_meV_per_atom": 12, "magnetic_order": "none"}, "run_times": {"this_property": ["Our DFT code, r²SCAN single point with Bader charges (10 atoms, 540 k-points): 41 s on 4 vCPUs (AMD EPYC)."]}}